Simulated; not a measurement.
{"formula": "CaHPO3·H2O", "space_group": "P2_1/c", "property": "Bader charges", "method": {"name": "r²SCAN+rVV10, with Bader's analysis of the density", "program": "our DFT code", "known_error": "In our tests on over 100 crystals, our DFT code's and VASP's mean charges of an element differed by 0.01 e in the median, and by about 0.3 e at most, in perchlorates, where our DFT code's match a calculation with all the electrons."}, "notes": ["Sites are numbered by element in the order of the structure's list, and are given only where an element's atoms differ by 0.05 e or more.", "A Bader charge is not an oxidation state: in a salt it's usually smaller, and in an alloy it also counts how the atoms share the space.", "Our own script averages the atoms' charges, and gives any maximum of the density on a bond between two like atoms of a non-metal or metalloid to those atoms.", "The remaining notes are on the crystal's structure and ground state.", "The gap in r²SCAN+rVV10 is typically 20 to 30% too narrow, by our tests."], "values": {"mean_charges_e": {"Ca": 1.67, "H": 0.22, "P": 3.67, "O": -1.5}, "charges_of_unlike_sites_e": {"H1": 0.62, "H2": -0.59, "H3": 0.64, "O1": -1.58, "O2": -1.57, "O3": -1.56, "O4": -1.29}, "mean_basin_volumes_Å3": {"Ca": 11.8, "H": 4.3, "P": 3.6, "O": 16.2}}, "structure": {"cell": {"a": 7.52, "b": 6.67, "c": 7.904, "beta": 109.88}, "sites": [["Ca", "4e", 0.1075, 0.1333, 0.3486], ["H", "4e", 0.3132, 0.0549, 0.7182], ["H", "4e", 0.3955, 0.7311, 0.5146], ["H", "4e", 0.4984, 0.0888, 0.6749], ["P", "4e", 0.2272, 0.6391, 0.5119], ["O", "4e", 0.067, 0.704, 0.9556], ["O", "4e", 0.1803, 0.0211, 0.8635], ["O", "4e", 0.2616, 0.559, 0.7], ["O", "4e", 0.3604, 0.1032, 0.6244]], "relaxed_in": "r²SCAN+rVV10", "starting_structure": "a measured one from the Crystallography Open Database"}, "ground_state": {"method": "r²SCAN+rVV10", "program": "our DFT code", "energy_above_hull_meV_per_atom": 18, "magnetic_order": "none"}, "run_times": {"this_property": ["Our DFT code, r²SCAN+rVV10 single point with Bader charges (36 atoms, 120 k-points): 21 s on 16 vCPUs (AMD EPYC)."]}}